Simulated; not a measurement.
{"material": "amorphous C₅₉H₄₁ at 1.718 g/cm³", "nominal_atomic_percent": {"C": 59.0, "H": 41.0}, "how_its_cells_were_made": "Learned potentials (NEPs) cooled 6 melts of about 141 atoms (starting temperature 4000 K) at 8.8 to 35 K/ps, at the stated density. Of several coolings of each, the amorphous one of lowest energy was annealed by the learned potential PET-MAD. The amorphous ones were 5 from NEP89. VASP, in r²SCAN+rVV10 without spin, then relaxed each glass's atoms at 0 K. Springs hindered gas molecules from forming while it was hot. The density is an input. So fast a quench leaves far more dangling bonds than a real film has, and the composition may really crystallise or unmix.", "remarks": ["Some of these results are doubtful; see the notes after them."], "cell": "Number 2 of 5. One cell's values scatter about the glass's.", "atoms_in_the_cell": {"C": 83, "H": 58}, "structure": {"method": "A learned potential's quench, last relaxed in r²SCAN+rVV10 by our DFT code.", "cubic_cell_side_angstrom": 10.066, "positions_angstrom": {"C": [[9.31, 7.0, 1.76], [6.53, 4.58, 5.89], [1.98, 2.21, 6.65], [6.93, 6.93, 3.79], [2.49, 8.61, 2.55], [3.5, 8.87, 9.08], [4.59, 4.81, 4.27], [9.37, 9.33, 4.33], [6.55, 3.09, 0.01], [5.34, 8.13, 0.67], [6.01, 4.57, 7.18], [9.71, 8.02, 6.35], [6.37, 8.15, 9.82], [6.24, 9.67, 6.37], [2.41, 7.86, 5.61], [7.53, 9.22, 5.93], [1.28, 5.93, 0.92], [1.5, 4.15, 8.06], [5.67, 9.2, 7.6], [3.24, 7.37, 2.84], [0.27, 3.59, 4.22], [1.72, 5.63, 8.47], [7.41, 2.72, 0.97], [5.63, 2.23, 9.29], [9.28, 4.07, 9.13], [7.66, 7.72, 0.16], [2.92, 1.47, 2.88], [1.67, 5.45, 2.27], [5.57, 7.47, 4.25], [1.57, 8.61, 4.87], [2.26, 9.43, 3.83], [6.19, 1.15, 4.48], [3.64, 0.61, 1.9], [0.52, 7.18, 7.05], [4.29, 9.65, 8.01], [8.52, 7.58, 9.16], [4.72, 7.13, 3.04], [4.12, 6.15, 7.53], [0.15, 8.63, 5.14], [3.56, 4.04, 6.44], [8.18, 4.78, 4.26], [0.47, 3.47, 8.62], [7.41, 0.68, 3.98], [9.24, 4.35, 3.58], [1.91, 7.06, 6.65], [2.06, 9.33, 9.16], [8.32, 4.37, 8.01], [5.61, 0.61, 5.61], [0.12, 6.64, 0.7], [7.82, 8.05, 7.99], [6.5, 8.45, 8.4], [2.38, 3.42, 7.09], [3.57, 4.22, 5.1], [8.41, 0.81, 8.57], [7.98, 1.4, 1.4], [3.93, 8.56, 0.46], [6.48, 4.54, 9.68], [9.78, 6.95, 9.37], [4.53, 4.68, 7.42], [4.74, 1.28, 1.21], [5.66, 7.61, 1.96], [2.25, 5.56, 9.92], [8.07, 9.73, 4.71], [0.74, 1.54, 7.14], [5.89, 4.83, 4.63], [0.5, 1.96, 8.58], [1.74, 0.73, 3.46], [9.39, 1.25, 0.73], [8.34, 8.35, 6.73], [3.35, 9.41, 1.61], [0.48, 6.53, 8.32], [6.93, 5.35, 3.7], [8.8, 4.42, 6.71], [4.36, 2.15, 0.03], [7.92, 4.57, 5.67], [2.93, 6.08, 2.72], [8.16, 1.49, 2.96], [6.94, 4.55, 8.25], [6.95, 7.44, 2.4], [9.41, 1.3, 9.28], [2.64, 6.3, 7.51], [8.03, 7.43, 1.5], [4.3, 5.55, 2.97]], "H": [[0.92, 4.23, 4.82], [2.68, 3.89, 4.57], [2.0, 0.23, 9.66], [4.03, 3.14, 0.37], [7.58, 0.33, 9.07], [1.59, 9.39, 8.18], [10.05, 2.04, 1.12], [3.66, 9.59, 7.12], [9.73, 9.65, 3.37], [9.86, 4.38, 6.53], [8.8, 3.33, 9.74], [7.91, 3.54, 1.47], [5.63, 8.55, 4.34], [4.31, 0.66, 8.23], [2.61, 2.39, 2.36], [2.57, 1.72, 5.88], [3.16, 6.16, 10.03], [5.43, 0.51, 0.85], [5.72, 2.0, 4.01], [4.3, 4.22, 8.39], [1.52, 8.34, 2.11], [3.43, 7.88, 8.64], [3.61, 1.8, 3.67], [7.92, 2.52, 3.22], [9.59, 6.81, 2.79], [3.53, 1.72, 9.54], [1.42, 1.71, 9.12], [0.97, 0.67, 2.69], [5.3, 1.88, 1.92], [1.3, 1.23, 4.32], [5.47, 4.96, 9.79], [3.47, 7.92, 5.44], [9.83, 0.3, 1.06], [0.89, 3.09, 3.48], [7.38, 0.54, 1.13], [2.58, 4.54, 0.04], [4.67, 1.03, 5.97], [9.95, 1.84, 6.51], [9.42, 4.91, 9.79], [5.5, 2.61, 8.28], [4.56, 6.52, 8.46], [1.81, 4.36, 2.22], [9.93, 2.83, 4.89], [0.9, 5.64, 3.01], [4.57, 6.73, 6.74], [4.75, 5.04, 2.1], [3.36, 7.64, 0.63], [6.03, 1.22, 9.18], [7.14, 5.15, 0.24], [7.76, 7.24, 4.41], [1.48, 8.64, 9.77], [6.77, 5.05, 2.66], [9.27, 4.51, 2.51], [8.37, 0.87, 7.5], [0.8, 0.46, 7.04], [3.27, 9.6, 4.23], [9.22, 1.4, 3.18], [5.24, 7.05, 5.19]]}}, "density": {"method": "It's an input.", "g_per_cm3": 1.72}, "pressure": {"method": "The static pressure at that density, in r²SCAN+rVV10 by our DFT code.", "known_error": "It was within 1.5 GPa of VASP's in 19 films. It depends on the quench, and isn't a prediction of a deposited film's stress.", "gpa": 4.6}, "thermal_conductivity": {"method": "Calculated by the harmonic theory of Allen and Feldman, in r²SCAN+rVV10 without spin, by our plane-wave PAW DFT code. That relaxed the cell's atoms again at its volume, to 0.003 eV/Å, and found its force constants by perturbation theory, at 500 eV and the k-point (¼, ¼, ¼). They were interpolated to 4×4×4 wavevectors. The long-ranged forces of the Born charges are left out in this cell, where the filled and empty levels at that k-point, which may be a defect's, lie within 0.5 eV, and the levels there are smeared by 0.05 eV. A mode's diffusivity sums its couplings to the others by the heat flux, and we gave that sum's delta function a Gaussian's standard deviation of 2.5 meV, which is four spacings of the lower half of the modes. The modes have Bose–Einstein statistics, and the structure is frozen at every temperature. Anharmonicity, the long free paths of sound waves, any electrons' heat and a film's interfaces are left out.", "known_error": "It failed its check, and can read far too low. For 17 films of silicon nitride, silicon and carbon at room temperature, it gave a median 0.7 of the measured value, and 0.4 to 1.0 for eight in ten. It told them apart no better than one constant does. Hydrogenated silicon came out at a third of the measured value, and a bulk diamond-like carbon at under a tenth. Three carbon films read 0.8 to 1.5 at room temperature, and 0.4 to 0.9 at 100 K.", "at_300_k_w_per_m_k": 0.889, "along_x_y_and_z_at_300_k_w_per_m_k": [0.997, 0.499, 1.17], "by_temperature_w_per_m_k": {"100 K": 0.341, "150 K": 0.52, "200 K": 0.669, "250 K": 0.79, "300 K": 0.889, "400 K": 1.04, "500 K": 1.14, "600 K": 1.21}}, "notes_on_the_results": {"remarks": ["1 of the 6 melts ended with crystallites or stacked layers, and is left out."]}, "run_times": ["r²SCAN+rVV10 relaxation, perturbation theory and Allen–Feldman sums in our DFT code (141 atoms): 545 s on 16 vCPUs (AMD EPYC)."]}